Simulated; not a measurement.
{"formula": "YMgZn3", "space_group": "Cmcm", "property": "optical response and colour of a metal", "method": {"name": "r²SCAN", "program": "dft", "known_error": "In our tests on 21 metals, its reflectance near 633 nm missed the measured one by 4 percentage points in the median, but by 19 to 28 in copper, TiN and AuAl₂, and in an earlier test by 38 in VN."}, "notes": ["The spectrum is that of independent particles, without local fields or spin–orbit coupling. The free electrons' damping isn't calculated, but taken as 0.1 eV. The transitions between bands are smeared by 0.1 eV, and their lifetimes, which would smooth peaks and dips, are left out.", "A reflectance is a flat surface's at normal incidence, and the colour is that of its mirror reflection in daylight. They and ε are means over polarisations. The film is free-standing and has that mean ε, and the sunlight is AM1.5G. The sphere is far smaller than the wavelength, and a value for a range is a mean over photon energy. The dip is the lowest clear local minimum from 390 to 750 nm, and its place is only rough.", "The lowest plasmon is taken as the first energy at which ε₁ rises through zero with an ε₂ under 2, or under 5 if that zero is sharp. The strongest peak of energy loss can lie far higher. Over 8 eV ε₁ often grazes zero, so the plasmon can be many eV wide, and another zero could have counted. Its energy hasn't been tested against measurement."], "values": {"unscreened_plasma_energy_of_free_electrons_eV": 4.49, "least_unscreened_plasma_energy_over_polarisations_eV": 2.41, "polarisation_of_plasmon_and_onset": "along a", "lowest_plasmon_eV": 12.74, "interband_onset_eV": null, "reflectance_percent": {"450 nm": 53, "550 nm": 63, "633 nm": 66, "650 nm": 67}, "permittivity_at_633_nm": {"ε1": -11, "ε2": 17}, "dip_in_reflectance": {"wavelength_nm": 470, "reflectance_percent": 51}, "interband_ε2": {"0.5 eV": 116, "0.75 eV": 67, "1 eV": 40, "1.25 eV": 29, "1.5 eV": 24, "2 eV": 16, "3 eV": 13, "5 eV": 5.2}, "plasmonic_quality_−ε1/ε2_at_633_nm": 0.66, "colour_CIELAB": {"L*": 83, "a*": 1, "b*": 9, "C*": 9}, "sunlight_absorbed_by_an_opaque_piece_percent": 32, "daylight_through_a_10_nm_film_percent": 30, "width_of_hyperbolic_range_eV": 0.0, "absorption_of_a_small_sphere_in_water_um2_per_um3": {"400 to 700 nm": 19, "700 to 1350 nm": 4.1}, "mean_interband_ε2_from_800_to_2500_nm": 51}, "structure": {"cell": {"a": 3.47, "b": 25.329, "c": 4.395}, "sites": [["Y", "4c", 0, 0.076, 0.25], ["Mg", "4c", 0, 0.7869, 0.25], ["Zn", "4c", 0, 0.3748, 0.25], ["Zn", "4c", 0, 0.4753, 0.25], ["Zn", "4c", 0, 0.6761, 0.25]], "relaxed_in": "r²SCAN", "starting_structure": "a calculated one from the Alexandria database"}, "ground_state": {"method": "r²SCAN", "program": "dft", "energy_above_hull_meV_per_atom": 44, "magnetic_order": "none"}, "notes_on_the_results": {"notes": ["The free electrons' plasma energy is 4.49 eV (5.9 along a, 2.4 along b and 4.4 along c). The plasmon is given for light polarised along a, where the crystal conducts best. With the transitions between bands, the lowest plasmon lies at 12.74 eV, where that polarisation's ε₁ rises through zero and ε₂, with the free electrons' part, is 0.46.", "For light polarised along a, the ε₂ of the transitions between bands is already over 1 at 0.3 eV, the lowest energy that is looked at, so no onset is given. A clear window, in which it stays under 1 just above the plasmon, is looked for only where the plasmon lies under 5 eV.", "At 633 nm, depending on the polarisation, it reflects 67% along a, 69% along b and 62% along c, a contrast of 7 points.", "The absorption of a small sphere of it in water has no strong, clear peak between 0.5 and 5 eV, but rises to 105 μm² per μm³ by 5 eV. The sphere's plasmon needs ε₁ near −3.5 and a small ε₂.", "From 0.3 eV, the lowest energy that is looked at, to 0.59 eV, ε₁ is negative for one polarisation and positive for another, and that is the widest of several such stretches. But to count as hyperbolic it has to be larger in size than ε₂ in both, and no such range is 0.05 eV wide. Within that stretch it comes nearest at 0.36 eV, where ε is −230 + 179i along a, 73 + 117i along b and −85 + 162i along c."]}, "run_times": {"this_property": ["r²SCAN single point with independent-particle optics (10 atoms, 450 k-points, 129 bands, k·p interpolation between the k-points): 2.6 min on 4 vCPUs (AMD EPYC)."]}}